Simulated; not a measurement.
{"material": "HfO2 with Lu on 6.25% of the cation sites and compensating vacancies on 1.56% of the O sites, stress-free", "series": ["HfO2 with 2 X on cation sites and 1 anion vacancy, in a cell of 32 formula units, stress-free: the element X changes", "Fluorite oxides with 2 Lu on cation sites and 1 anion vacancy, in a cell of 32 formula units, stress-free: the host changes", "HfO2 with 2n Lu on cation sites and n anion vacancies, in a cell of 32 formula units, stress-free: the number n changes"], "method": "Plane-wave PAW DFT in our DFT code, with static nuclei, in a neutral periodic cell of 32 formula units, Hf30Lu2O63. Structures were searched with the learned potential PET-MAD, which also proposed the steps, and relaxed on r²SCAN+rVV10's forces at the k-point (¼, ¼, ¼). Values in r²SCAN, PBEsol and LDA are each relaxed again in that functional, on its own lattice, and HSE06's are single points on the r²SCAN+rVV10 structures. Energies, gaps and charges are taken on four k-points that include Γ, after a search for lower electronic states, which also tries spin in the main method, and in the others if the gap is narrow. A gap is between the last filled and the first empty level there, a defect's included. The smooth cutoff is centred at 570 eV, or 510 eV in HSE06. The cell's edges are free and its angles held, but for the monoclinic phase's own. The polar phase's long axis is a, its polar and spacer layers alternate along b, and its polar axis is c. Space groups are those of the pure oxides. Each phase was tested for a plateau by relaxing its atoms further, towards 0.001 eV/Å, and then its cell if they moved, and any fall of over 0.5 meV per formula unit was kept. The cations are in one fixed quasi-random arrangement. Coordinations are Hoppe's effective ones, with their weighted bond lengths. PET-MAD tried each compensating vacancy or guest anion on each site in turn, separately in each stress-free phase. The search for the tetragonal phase leans against forms in which Hf and Zr lose their eighth bond, and of two searches for a sevenfold phase, one that keeps it whole is preferred to one that half collapses. Two cells' levels are lined up by the mean electrostatic potential at their O atoms. There is no vibrational, surface or interface energy.", "known_errors": ["The checks against measurements give mean differences, for r²SCAN+rVV10 unless another method is named. Our marks were set beforehand. A value's is in brackets, and changes between compositions or stresses have to be within 50% of their size, with 80% going the right way.", "The polar phase's lattice constants, against measured ones of HfO2 with Ce, Y or Zr and of ZrO2: 0.6% off on 16 values (mark 1%). This met our marks.", "The HSE06 gap, against a film of Hf0.5Zr0.5O2: 6% too high on 1 value (mark 10%). This met our marks.", "The tetragonal phase's energy over the monoclinic's at 0 K, against the heats of that change in hot HfO2 and ZrO2: 28% too high on 2 values (mark 30%); the change is 98% off. This missed our marks.", "Whether the dopants with which one lab found a high remanent polarisation (Y, La, Sr, Ba, Nd, Sm and Er) favour polar over monoclinic HfO2, at 6.25%, more than those with a low one (Al, Ga, In, Mg, Co and Ni): 42 of 42 pairs go the right way. This met our marks. The order within either group wasn't tested.", "Which way HfO2's phases move with more Y, Sr, Ba, Mg or Ce, against experiment: 5 of 6 go the right way. This met our marks. The wrong one is Mg's.", "Other dopants weren't checked, nor the effects of vacancies or strain.", "VASP's r²SCAN+rVV10 differs by 6% on 23 energies (of 36 meV per formula unit on average).", "In undoped crystals, on 33 energies (of 47 meV per formula unit on average), the differences from the RPA are 6% for r²SCAN+rVV10, 33% for r²SCAN, 13% for PBEsol, 35% for LDA and 50% for HSE06.", "A doped cell's stress-free phases are searched twice, the second time harder. So a lower form may remain.", "Another quasi-random arrangement of the dopants changed 84 energies between phases by 24% on average, and 28 meV per formula unit at most."], "doubts": ["Some of these results are doubtful; see the notes after them."], "energy_over_the_polar_phase_meV_per_formula_unit": {"monoclinic (P2₁/c)": {"r²SCAN+rVV10": -38.7, "r²SCAN": -55.4, "PBEsol": -54.5, "LDA": -43.6, "HSE06": -63.2, "methods_agree_on_the_sign": "yes"}, "antipolar orthorhombic (Pbca)": {"r²SCAN+rVV10": -15.3, "r²SCAN": -11.9, "PBEsol": -12.6, "LDA": -14.3, "HSE06": -9.3, "methods_agree_on_the_sign": "yes"}, "tetragonal (P4₂/nmc)": {"r²SCAN+rVV10": 45.9, "r²SCAN": 48.0, "PBEsol": 43.1, "LDA": 31.9, "HSE06": 43.8, "methods_agree_on_the_sign": "yes"}, "non-polar orthorhombic (Pbcn)": {"r²SCAN+rVV10": 88.0, "r²SCAN": 47.0, "PBEsol": 82.9, "HSE06": 27.1, "methods_agree_on_the_sign": "yes among these, but there is no value in LDA"}}, "lowest_of_these": {"r²SCAN+rVV10": "monoclinic", "r²SCAN": "monoclinic", "PBEsol": "monoclinic", "LDA": "monoclinic", "HSE06": "monoclinic"}, "r²SCAN+rVV10_over_the_polar_phase_in_two_other_quasi_random_arrangements_searched_once_meV_per_formula_unit": [{"monoclinic": -42.9, "antipolar": -19.1, "tetragonal": 41.1, "Pbcn": 75.0}, {"monoclinic": -39.7, "antipolar": -16.9, "tetragonal": 42.8, "Pbcn": 81.8}], "changes": {"from": "HfO2, stress-free", "the monoclinic (P2₁/c) phase's energy over the polar phase's, in meV per formula unit": {"r²SCAN+rVV10": 5.5, "r²SCAN": 6.3, "PBEsol": 6.3, "LDA": 6.0, "HSE06": 6.1, "methods_agree_on_the_sign": "yes"}, "the antipolar orthorhombic (Pbca) phase's energy over the polar phase's, in meV per formula unit": {"r²SCAN+rVV10": 4.5, "r²SCAN": 4.1, "PBEsol": 4.1, "LDA": 4.3, "HSE06": 4.1, "methods_agree_on_the_sign": "yes"}, "the tetragonal (P4₂/nmc) phase's energy over the polar phase's, in meV per formula unit": {"r²SCAN+rVV10": -35.4, "r²SCAN": -34.7, "PBEsol": -32.2, "LDA": -36.4, "HSE06": -33.4, "methods_agree_on_the_sign": "yes"}, "the non-polar orthorhombic (Pbcn) phase's energy over the polar phase's, in meV per formula unit": {"r²SCAN+rVV10": 22.1, "r²SCAN": 26.6, "PBEsol": 20.3, "HSE06": 31.2, "methods_agree_on_the_sign": "yes among these, but there is no value in LDA"}, "the polar phase's gap, in eV": {"r²SCAN+rVV10": -1.17, "r²SCAN": -1.08, "PBEsol": -0.96, "LDA": -1.01, "HSE06": -1.18, "methods_agree_on_the_sign": "yes"}, "the polar phase's last filled and first empty levels, in eV": {"HSE06": [0.03, -1.16]}}, "phases": {"polar orthorhombic (Pca2₁)": {"search": "PET-MAD relaxed 91 starts, of which 91 kept this phase, and r²SCAN+rVV10 refined 18.", "r²SCAN+rVV10": {"a_b_c_A": [5.238, 5.029, 5.067], "volume_per_cation_site_A3": 33.37, "by_element": {"Lu": {"coordination": 6.3, "bond_A": 2.214, "bader_charge_e": 2.21}, "Hf": {"coordination": 6.7, "bond_A": 2.129, "bader_charge_e": 2.73}, "O": {"coordination": 3.4, "bond_A": 2.132, "bader_charge_e": -1.37}}, "mean_anion_shifts_from_fluorite_A": {"tetragonal_along_a": 0.341, "polar_along_c": 0.273, "antipolar_along_c": 0.272}, "rms_shift_from_the_pure_phase_A": 0.08}, "r²SCAN": {"a_b_c_A": [5.255, 5.041, 5.083]}, "PBEsol": {"a_b_c_A": [5.236, 5.028, 5.065]}, "LDA": {"a_b_c_A": [5.188, 4.987, 5.021]}, "gap_eV": {"r²SCAN+rVV10": 3.81, "r²SCAN": 3.9, "PBEsol": 3.42, "LDA": 3.36, "HSE06": 4.96}, "lowest_sites_found": [{"what": "anion vacancy", "bonded_sites": ["Hf", "Hf", "Lu"], "nearest_dopant_A": 2.0}]}, "monoclinic (P2₁/c)": {"search": "PET-MAD relaxed 91 starts, of which 91 kept this phase, and r²SCAN+rVV10 refined 15.", "r²SCAN+rVV10": {"a_b_c_A": [5.273, 5.108, 5.191], "angles_deg": [90.0, 90.0, 99.3], "volume_per_cation_site_A3": 34.5, "by_element": {"Lu": {"coordination": 6.3, "bond_A": 2.199, "bader_charge_e": 2.2}, "Hf": {"coordination": 6.7, "bond_A": 2.124, "bader_charge_e": 2.72}, "O": {"coordination": 3.4, "bond_A": 2.129, "bader_charge_e": -1.36}}}, "r²SCAN": {"a_b_c_A": [5.303, 5.13, 5.192], "angles_deg": [90.0, 90.0, 99.5]}, "PBEsol": {"a_b_c_A": [5.282, 5.113, 5.186], "angles_deg": [90.0, 90.0, 99.6]}, "LDA": {"a_b_c_A": [5.227, 5.066, 5.149], "angles_deg": [90.0, 90.0, 99.6]}, "gap_eV": {"r²SCAN+rVV10": 4.01, "r²SCAN": 4.09, "PBEsol": 3.59, "LDA": 3.53, "HSE06": 5.16}, "last_filled_and_first_empty_levels'_shifts_from_the_polar_phase_eV": {"HSE06": [0.02, 0.22]}, "lowest_sites_found": [{"what": "anion vacancy", "bonded_sites": ["Hf", "Hf", "Lu"], "nearest_dopant_A": 2.1}]}, "antipolar orthorhombic (Pbca)": {"search": "PET-MAD relaxed 91 starts, of which 91 kept this phase, and r²SCAN+rVV10 refined 14.", "r²SCAN+rVV10": {"a_b_c_A": [5.227, 5.003, 5.072], "volume_per_cation_site_A3": 33.16, "by_element": {"Lu": {"coordination": 6.4, "bond_A": 2.214, "bader_charge_e": 2.2}, "Hf": {"coordination": 6.8, "bond_A": 2.131, "bader_charge_e": 2.73}, "O": {"coordination": 3.4, "bond_A": 2.133, "bader_charge_e": -1.37}}}, "r²SCAN": {"a_b_c_A": [5.238, 5.018, 5.086]}, "PBEsol": {"a_b_c_A": [5.226, 5.003, 5.07]}, "LDA": {"a_b_c_A": [5.184, 4.96, 5.025]}, "gap_eV": {"r²SCAN+rVV10": 3.88, "r²SCAN": 3.99, "PBEsol": 3.5, "LDA": 3.44, "HSE06": 5.05}, "last_filled_and_first_empty_levels'_shifts_from_the_polar_phase_eV": {"HSE06": [-0.1, -0.01]}, "lowest_sites_found": [{"what": "anion vacancy", "bonded_sites": ["Hf", "Hf", "Lu"], "nearest_dopant_A": 2.0}]}, "tetragonal (P4₂/nmc)": {"search": "PET-MAD relaxed 107 starts, of which 107 kept this phase, and r²SCAN+rVV10 refined 18.", "r²SCAN+rVV10": {"a_b_c_A": [5.149, 5.059, 5.065], "volume_per_cation_site_A3": 32.98, "by_element": {"Lu": {"coordination": 7.6, "bond_A": 2.281, "bader_charge_e": 2.24}, "Hf": {"coordination": 6.7, "bond_A": 2.142, "bader_charge_e": 2.74}, "O": {"coordination": 3.4, "bond_A": 2.149, "bader_charge_e": -1.37}}, "rms_shift_from_the_pure_phase_A": 0.12, "share_of_Hf_and_Zr_with_eight_bonds_of_those_that_vacancies_allow": 0.99}, "r²SCAN": {"a_b_c_A": [5.181, 5.096, 5.075]}, "PBEsol": {"a_b_c_A": [5.143, 5.057, 5.062]}, "LDA": {"a_b_c_A": [5.08, 5.014, 5.02]}, "gap_eV": {"r²SCAN+rVV10": 4.78, "r²SCAN": 4.92, "PBEsol": 4.25, "LDA": 4.15, "HSE06": 5.99}, "last_filled_and_first_empty_levels'_shifts_from_the_polar_phase_eV": {"HSE06": [-0.07, 0.97]}, "lowest_sites_found": [{"what": "anion vacancy", "bonded_sites": ["Hf", "Hf", "Hf", "Hf"], "nearest_dopant_A": 4.0}]}, "non-polar orthorhombic (Pbcn)": {"search": "PET-MAD relaxed 91 starts, of which 91 kept this phase, and r²SCAN+rVV10 refined 11.", "r²SCAN+rVV10": {"a_b_c_A": [5.64, 4.955, 5.192], "volume_per_cation_site_A3": 36.28, "by_element": {"Lu": {"coordination": 5.4, "bond_A": 2.18, "bader_charge_e": 2.22}, "Hf": {"coordination": 5.8, "bond_A": 2.079, "bader_charge_e": 2.73}, "O": {"coordination": 2.9, "bond_A": 2.084, "bader_charge_e": -1.37}}}, "r²SCAN": {"a_b_c_A": [5.717, 4.933, 5.232]}, "PBEsol": {"a_b_c_A": [5.658, 4.949, 5.195]}, "gap_eV": {"r²SCAN+rVV10": 4.0, "r²SCAN": 4.0, "PBEsol": 3.68, "HSE06": 5.2}, "last_filled_and_first_empty_levels'_shifts_from_the_polar_phase_eV": {"HSE06": [-0.31, -0.08]}, "lowest_sites_found": [{"what": "anion vacancy", "bonded_sites": ["Hf", "Hf", "Lu"], "nearest_dopant_A": 2.0}]}}, "r²SCAN+rVV10_structure_of_the_polar_phase": {"cell_A": [[10.477, 0.0, 0.0], [0.0, 10.058, 0.0], [0.0, 0.0, 10.134]], "fractional_positions": {"Lu": "0.0136 0.0056 0.0017; 0.2303 0.5194 0.2577", "Hf": "0.0161 0.0092 0.4981; 0.9834 0.2435 0.2490; 0.9817 0.2412 0.7501; 0.0169 0.5090 0.0006; 0.0158 0.5089 0.5025; 0.9832 0.7427 0.2492; 0.9826 0.7402 0.7506; 0.2334 0.0121 0.2523; 0.2315 0.0052 0.7461; 0.2593 0.2317 0.9821; 0.2649 0.2409 0.5014; 0.2334 0.5086 0.7495; 0.2654 0.7420 0.9985; 0.2664 0.7441 0.5023; 0.5164 0.0083 0.0029; 0.5174 0.0059 0.5032; 0.5013 0.2355 0.2591; 0.4851 0.2410 0.7511; 0.5139 0.5096 0.9971; 0.5139 0.5119 0.4970; 0.4832 0.7431 0.2490; 0.4840 0.7409 0.7506; 0.7394 0.0069 0.2501; 0.7339 0.0083 0.7519; 0.7667 0.2422 0.0002; 0.7685 0.2420 0.5017; 0.7322 0.5113 0.2492; 0.7321 0.5084 0.7484; 0.7672 0.7387 0.9967; 0.7667 0.7418 0.5003", "O": "0.1414 0.1519 0.1261; 0.1177 0.1486 0.3743; 0.1315 0.1442 0.6223; 0.1207 0.1473 0.8671; 0.0726 0.4052 0.1756; 0.1790 0.4093 0.4411; 0.0642 0.4116 0.6850; 0.1867 0.4109 0.9345; 0.1263 0.6555 0.1223; 0.1148 0.6497 0.3785; 0.1340 0.6444 0.6256; 0.1168 0.6411 0.8735; 0.0680 0.9146 0.1964; 0.1877 0.9161 0.4352; 0.0654 0.9085 0.6779; 0.1874 0.9062 0.9225; 0.3840 0.1385 0.1259; 0.3716 0.1076 0.3747; 0.3845 0.1069 0.6244; 0.3678 0.0987 0.8731; 0.4208 0.3504 0.4097; 0.3159 0.3377 0.6812; 0.4279 0.3406 0.9305; 0.3832 0.6066 0.1238; 0.3711 0.6157 0.3797; 0.3826 0.6039 0.6263; 0.3666 0.6062 0.8740; 0.3203 0.8491 0.1744; 0.4339 0.8437 0.4291; 0.3190 0.8394 0.6793; 0.4373 0.8386 0.9313; 0.6380 0.1433 0.1281; 0.6220 0.1420 0.3801; 0.6346 0.1451 0.6281; 0.6135 0.1443 0.8787; 0.5543 0.4085 0.1762; 0.6758 0.4049 0.4242; 0.5645 0.4081 0.6749; 0.6798 0.4085 0.9272; 0.6314 0.6443 0.1243; 0.6168 0.6455 0.3740; 0.6315 0.6438 0.6231; 0.6176 0.6446 0.8732; 0.5654 0.9155 0.1839; 0.6848 0.9096 0.4307; 0.5662 0.9098 0.6811; 0.6822 0.9116 0.9332; 0.8810 0.1115 0.1296; 0.8682 0.1056 0.3770; 0.8834 0.1047 0.6249; 0.8615 0.1105 0.8723; 0.8143 0.3443 0.1800; 0.9307 0.3421 0.4292; 0.8162 0.3413 0.6781; 0.9345 0.3388 0.9315; 0.8810 0.6039 0.1243; 0.8649 0.6047 0.3739; 0.8816 0.6055 0.6248; 0.8657 0.5984 0.8736; 0.8175 0.8403 0.1764; 0.9328 0.8396 0.4314; 0.8145 0.8392 0.6806; 0.9294 0.8303 0.9256"}}, "notes_on_the_results": {"doubts": ["Of the Hf and Zr that could have eight bonds in the tetragonal cell, fewer keep them in r²SCAN (53%) than in r²SCAN+rVV10 (99%). So that cell has distorted there, and part of the difference between the functionals is one of structure.", "In LDA, the Pbcn phase relaxed to a structure nearer to the polar phase. It ended 0.08 Å rms from the pure polar phase, with 0 atoms over 0.7 Å from its sites, and 5% of the way to another variant of it."]}, "run_times": ["one phase's search with PET-MAD, and its r²SCAN+rVV10 relaxations in our DFT code, 20 runs (95 atoms): 236 to 2,477 s each on 8 vCPUs (AMD EPYC).", "tighter r²SCAN+rVV10 relaxations of the phases in our DFT code, 15 runs (95 atoms): 56 to 176 s each on 8 vCPUs (AMD EPYC, Intel Xeon).", "r²SCAN+rVV10 single points in our DFT code, with a search for lower electronic states and Bader charges (95 atoms): 1,060 s on 16 vCPUs (AMD EPYC).", "the phases, bands and saddle relaxed again in r²SCAN, in our DFT code, with steps from PET-MAD (95 atoms): 2,403 s on 8 vCPUs (AMD EPYC).", "tighter r²SCAN relaxations of the phases in our DFT code (95 atoms): 560 s on 8 vCPUs (Intel Xeon).", "r²SCAN single points in our DFT code, with a search for lower electronic states (95 atoms): 580 s on 16 vCPUs (AMD EPYC).", "the phases, bands and saddle relaxed again in PBEsol, in our DFT code, with steps from PET-MAD (95 atoms): 1,288 s on 8 vCPUs (AMD EPYC).", "tighter PBEsol relaxations of the phases in our DFT code (95 atoms): 963 s on 8 vCPUs (Intel Xeon).", "PBEsol single points in our DFT code, with a search for lower electronic states (95 atoms): 99 s on 16 vCPUs (AMD EPYC).", "the phases, bands and saddle relaxed again in LDA, in our DFT code, with steps from PET-MAD (95 atoms): 1,894 s on 8 vCPUs (Intel Xeon).", "tighter LDA relaxations of the phases in our DFT code (95 atoms): 215 s on 8 vCPUs (Intel Xeon).", "LDA single points in our DFT code, with a search for lower electronic states (95 atoms): 80 s on 16 vCPUs (AMD EPYC).", "HSE06 single points in our DFT code, with a search for lower electronic states (95 atoms): 80 s on one H200.", "r²SCAN+rVV10 single points in our DFT code, with a search for lower electronic states, 3 runs (95 atoms): 149 to 241 s each on 16 vCPUs (AMD EPYC, Intel Xeon).", "HSE06 single points in our DFT code, with a search for lower electronic states (95 atoms): 90 s on one H100."]}